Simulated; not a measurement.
{"material": "amorphous Y₀.₈Ta₀.₂O₁.₇ on GaN", "family": "amorphous insulators on GaN and silicon carbide", "design": {"channel": "GaN", "host": "Y", "guest": "Ta", "share": 0.2, "nitrogen": 0}, "what": "one periodic stack of amorphous Y₀.₈Ta₀.₂O₁.₇ and GaN(0001), with two interfaces", "formula": "Ga120Ta8Y32H18N120O77", "method": "Quenched from the melt with the learned potential PET-MAD, and partly relaxed in r²SCAN with the channel's inner planes held. The barriers use this stack's line-up, HSE06 edges for the channel, and dielectric-dependent PBE0 edges for the vibrating glass. The channel is two mirrored halves, whose backs are capped with hydrogen and face each other across a gap.", "check_against_measurements": {"summary": "Barriers for holes were compared with 18 photoemission values from three groups, mostly of simple oxides on GaN. A change of insulator within one group's values was 0.63 eV off, against 1.03 eV for predicting no change, but among the metal oxides alone it was hardly better than predicting no change. Barriers for electrons failed the same check (1.6 eV off, no better than no change), and oxynitrides, the interface's own dipole and the other properties are unchecked.", "properties": {"barrier for holes": {"bar": "missed, with an error in a change of 0.63 eV, where 0.5 was allowed and predicting no change gives 1.03", "least_change_taken_as_resolved": "0.65 eV"}}, "failed": {"barrier for electrons": "an error in a change of 1.63 eV, against a bar of 0.50 and 1.60 for predicting no change"}}, "known_limit": "Against 12 measured cases on GaN and SiC, ten of this method's conduction edges were within about 0.8 eV, as often high as low. MgO's was about 3 eV too low, and that of an oxide of Al and Ti 1.5 eV too high. So a change in the barrier for electrons between insulators was no better than predicting none.", "caveats": ["By our own rule, a cell is partly crystallised if its cations' strongest Bragg peak is over half a perfect crystal's. Glassy ones have 0.15 to 0.4 of it, and some lie between.", "The hybrid's gaps of these glasses can miss those of real films by about 2 eV either way. Silica's is 9.9 eV against a measured 8.9 (Afanas'ev and Stesmans, 2000), and MgO's barriers on GaN are 2.3 eV for holes and 0.1 for electrons, against a measured 1.2 and 2.8 (Supardan and colleagues, 2019)."], "quench_ps": 13.8, "partly_crystallised": false, "strongest_bragg_peak_of_the_cations": 0.421, "barriers_ev": {"electrons": 1.094, "holes": 1.59}, "r2scan_gap_at_one_k_point_ev": 2.423, "largest_force_left_ev_angstrom": 0.109, "structure_from_learned_potential": {"lattice_angstrom": [[9.567, 5.524, 0.0], [-9.567, 5.524, 0.0], [0.0, 0.0, 47.181]], "sites_fractional": [["Ga", 0.9984, 0.4972, 0.5928], ["Ga", 0.1668, 0.829, 0.5947], ["Ga", 0.0012, 0.9981, 0.5936], ["Ga", 0.1616, 0.3299, 0.5948], ["Ga", 0.3309, 0.6616, 0.597], ["Ga", 0.3323, 0.165, 0.595], ["Ga", 0.4971, 0.4946, 0.5916], ["Ga", 0.665, 0.8301, 0.5959], ["Ga", 0.5015, 0.0, 0.5975], ["Ga", 0.6707, 0.3353, 0.5966], ["Ga", 0.8283, 0.6647, 0.5907], ["Ga", 0.8325, 0.1644, 0.5961], ["N", 0.1676, 0.6647, 0.5809], ["N", 0.3335, 0.9979, 0.5821], ["N", 0.1669, 0.1656, 0.5809], ["N", 0.3299, 0.4965, 0.5812], ["N", 0.5, 0.8324, 0.583], ["N", 0.5001, 0.3286, 0.581], ["N", 0.6606, 0.6659, 0.5797], ["N", 0.8314, 0.9955, 0.5821], ["N", 0.6663, 0.165, 0.5823], ["N", 0.8315, 0.4985, 0.5799], ["N", 0.0011, 0.8313, 0.5806], ["N", 0.9965, 0.3289, 0.5804], ["Ga", 0.1673, 0.6667, 0.5398], ["Ga", 0.334, 0.9998, 0.5403], ["Ga", 0.1673, 0.1671, 0.5397], ["Ga", 0.3322, 0.5, 0.5398], ["Ga", 0.4999, 0.8334, 0.5408], ["Ga", 0.5004, 0.332, 0.5397], ["Ga", 0.6655, 0.6674, 0.5388], ["Ga", 0.8326, 0.9994, 0.5402], ["Ga", 0.6665, 0.1663, 0.5407], ["Ga", 0.8326, 0.4986, 0.5391], ["Ga", 0.0011, 0.8336, 0.5393], ["Ga", 0.9993, 0.3322, 0.5395], ["N", 0.0, 0.5, 0.5261], ["N", 0.1667, 0.8333, 0.5261], ["N", 0.0, 0.0, 0.5261], ["N", 0.1667, 0.3333, 0.5261], ["N", 0.3333, 0.6667, 0.5261], ["N", 0.3333, 0.1667, 0.5261], ["N", 0.5, 0.5, 0.5261], ["N", 0.6667, 0.8333, 0.5261], ["N", 0.5, 0.0, 0.5261], ["N", 0.6667, 0.3333, 0.5261], ["N", 0.8333, 0.6667, 0.5261], ["N", 0.8333, 0.1667, 0.5261], ["Ga", 0.0, 0.5, 0.4846], ["Ga", 0.1667, 0.8333, 0.4846], ["Ga", 0.0, 0.0, 0.4846], ["Ga", 0.1667, 0.3333, 0.4846], ["Ga", 0.3333, 0.6667, 0.4846], ["Ga", 0.3333, 0.1667, 0.4846], ["Ga", 0.5, 0.5, 0.4846], ["Ga", 0.6667, 0.8333, 0.4846], ["Ga", 0.5, 0.0, 0.4846], ["Ga", 0.6667, 0.3333, 0.4846], ["Ga", 0.8333, 0.6667, 0.4846], ["Ga", 0.8333, 0.1667, 0.4846], ["N", 0.1667, 0.6667, 0.471], ["N", 0.3333, 1.0, 0.471], ["N", 0.1667, 0.1667, 0.471], ["N", 0.3333, 0.5, 0.471], ["N", 0.5, 0.8333, 0.471], ["N", 0.5, 0.3333, 0.471], ["N", 0.6667, 0.6667, 0.471], ["N", 0.8333, 1.0, 0.471], ["N", 0.6667, 0.1667, 0.471], ["N", 0.8333, 0.5, 0.471], ["N", 0.0, 0.8333, 0.471], ["N", 1.0, 0.3333, 0.471], ["Ga", 0.1667, 0.6667, 0.4295], ["Ga", 0.3333, 1.0, 0.4295], ["Ga", 0.1667, 0.1667, 0.4295], ["Ga", 0.3333, 0.5, 0.4295], ["Ga", 0.5, 0.8333, 0.4295], ["Ga", 0.5, 0.3333, 0.4295], ["Ga", 0.6667, 0.6667, 0.4295], ["Ga", 0.8333, 1.0, 0.4295], ["Ga", 0.6667, 0.1667, 0.4295], ["Ga", 0.8333, 0.5, 0.4295], ["Ga", 0.0, 0.8333, 0.4295], ["Ga", 1.0, 0.3333, 0.4295], ["N", 0.0, 0.5, 0.416], ["N", 0.1667, 0.8333, 0.416], ["N", 0.0, 0.0, 0.416], ["N", 0.1667, 0.3333, 0.416], ["N", 0.3333, 0.6667, 0.416], ["N", 0.3333, 0.1667, 0.416], ["N", 0.5, 0.5, 0.416], ["N", 0.6667, 0.8333, 0.416], ["N", 0.5, 0.0, 0.416], ["N", 0.6667, 0.3333, 0.416], ["N", 0.8333, 0.6667, 0.416], ["N", 0.8333, 0.1667, 0.416], ["Ga", 0.0, 0.5, 0.3745], ["Ga", 0.1667, 0.8333, 0.3745], ["Ga", 0.0, 0.0, 0.3745], ["Ga", 0.1667, 0.3333, 0.3745], ["Ga", 0.3333, 0.6667, 0.3745], ["Ga", 0.3333, 0.1667, 0.3745], ["Ga", 0.5, 0.5, 0.3745], ["Ga", 0.6667, 0.8333, 0.3745], ["Ga", 0.5, 0.0, 0.3745], ["Ga", 0.6667, 0.3333, 0.3745], ["Ga", 0.8333, 0.6667, 0.3745], ["Ga", 0.8333, 0.1667, 0.3745], ["N", 0.1667, 0.6667, 0.3609], ["N", 0.3333, 1.0, 0.3609], ["N", 0.1667, 0.1667, 0.3609], ["N", 0.3333, 0.5, 0.3609], ["N", 0.5, 0.8333, 0.3609], ["N", 0.5, 0.3333, 0.3609], ["N", 0.6667, 0.6667, 0.3609], ["N", 0.8333, 1.0, 0.3609], ["N", 0.6667, 0.1667, 0.3609], ["N", 0.8333, 0.5, 0.3609], ["N", 0.0, 0.8333, 0.3609], ["N", 1.0, 0.3333, 0.3609], ["H", 0.3333, 1.0, 0.3393], ["H", 0.1667, 0.1667, 0.3393], ["H", 0.3333, 0.5, 0.3393], ["H", 0.5, 0.8333, 0.3393], ["H", 0.6667, 0.6667, 0.3393], ["H", 0.6667, 0.1667, 0.3393], ["H", 0.8333, 0.5, 0.3393], ["H", 0.0, 0.8333, 0.3393], ["H", 1.0, 0.3333, 0.3393], ["Ga", 0.0028, 0.4978, 0.0019], ["Ga", 0.1672, 0.8308, 0.0029], ["Ga", 0.0055, 0.004, 0.9981], ["Ga", 0.1713, 0.3406, 0.0005], ["Ga", 0.3396, 0.6753, 0.9985], ["Ga", 0.3333, 0.1704, 0.9994], ["Ga", 0.5012, 0.5029, 0.0001], ["Ga", 0.6705, 0.8381, 0.9984], ["Ga", 0.4969, 0.005, 0.9994], ["Ga", 0.6682, 0.3345, 0.9991], ["Ga", 0.8337, 0.668, 0.0029], ["Ga", 0.8384, 0.1678, 0.9986], ["N", 0.1696, 0.665, 0.0142], ["N", 0.3305, 0.0023, 0.014], ["N", 0.168, 0.1704, 0.0133], ["N", 0.3382, 0.5079, 0.0138], ["N", 0.5053, 0.841, 0.013], ["N", 0.5023, 0.3354, 0.0132], ["N", 0.6677, 0.6702, 0.0132], ["N", 0.8379, 0.0019, 0.0127], ["N", 0.6695, 0.1683, 0.0124], ["N", 0.8346, 0.5003, 0.0138], ["N", 0.0013, 0.8361, 0.0139], ["N", 0.0008, 0.3329, 0.0143], ["Ga", 0.1678, 0.666, 0.0554], ["Ga", 0.3338, 0.0011, 0.0552], ["Ga", 0.1667, 0.1669, 0.0546], ["Ga", 0.334, 0.5014, 0.0548], ["Ga", 0.5008, 0.8343, 0.0544], ["Ga", 0.5003, 0.3335, 0.0547], ["Ga", 0.666, 0.6674, 0.055], ["Ga", 0.8341, 0.0003, 0.0542], ["Ga", 0.6674, 0.1667, 0.0542], ["Ga", 0.833, 0.4992, 0.0553], ["Ga", 0.0004, 0.8348, 0.0553], ["Ga", 0.9999, 0.3325, 0.0553], ["N", 0.0, 0.5, 0.0686], ["N", 0.1667, 0.8333, 0.0686], ["N", 0.0, 0.0, 0.0686], ["N", 0.1667, 0.3333, 0.0686], ["N", 0.3333, 0.6667, 0.0686], ["N", 0.3333, 0.1667, 0.0686], ["N", 0.5, 0.5, 0.0686], ["N", 0.6667, 0.8333, 0.0686], ["N", 0.5, 0.0, 0.0686], ["N", 0.6667, 0.3333, 0.0686], ["N", 0.8333, 0.6667, 0.0686], ["N", 0.8333, 0.1667, 0.0686], ["Ga", 0.0, 0.5, 0.1101], ["Ga", 0.1667, 0.8333, 0.1101], ["Ga", 0.0, 0.0, 0.1101], ["Ga", 0.1667, 0.3333, 0.1101], ["Ga", 0.3333, 0.6667, 0.1101], ["Ga", 0.3333, 0.1667, 0.1101], ["Ga", 0.5, 0.5, 0.1101], ["Ga", 0.6667, 0.8333, 0.1101], ["Ga", 0.5, 0.0, 0.1101], ["Ga", 0.6667, 0.3333, 0.1101], ["Ga", 0.8333, 0.6667, 0.1101], ["Ga", 0.8333, 0.1667, 0.1101], ["N", 0.1667, 0.6667, 0.1237], ["N", 0.3333, 1.0, 0.1237], ["N", 0.1667, 0.1667, 0.1237], ["N", 0.3333, 0.5, 0.1237], ["N", 0.5, 0.8333, 0.1237], ["N", 0.5, 0.3333, 0.1237], ["N", 0.6667, 0.6667, 0.1237], ["N", 0.8333, 1.0, 0.1237], ["N", 0.6667, 0.1667, 0.1237], ["N", 0.8333, 0.5, 0.1237], ["N", 0.0, 0.8333, 0.1237], ["N", 1.0, 0.3333, 0.1237], ["Ga", 0.1667, 0.6667, 0.1651], ["Ga", 0.3333, 1.0, 0.1651], ["Ga", 0.1667, 0.1667, 0.1651], ["Ga", 0.3333, 0.5, 0.1651], ["Ga", 0.5, 0.8333, 0.1651], ["Ga", 0.5, 0.3333, 0.1651], ["Ga", 0.6667, 0.6667, 0.1651], ["Ga", 0.8333, 1.0, 0.1651], ["Ga", 0.6667, 0.1667, 0.1651], ["Ga", 0.8333, 0.5, 0.1651], ["Ga", 0.0, 0.8333, 0.1651], ["Ga", 1.0, 0.3333, 0.1651], ["N", 0.0, 0.5, 0.1787], ["N", 0.1667, 0.8333, 0.1787], ["N", 0.0, 0.0, 0.1787], ["N", 0.1667, 0.3333, 0.1787], ["N", 0.3333, 0.6667, 0.1787], ["N", 0.3333, 0.1667, 0.1787], ["N", 0.5, 0.5, 0.1787], ["N", 0.6667, 0.8333, 0.1787], ["N", 0.5, 0.0, 0.1787], ["N", 0.6667, 0.3333, 0.1787], ["N", 0.8333, 0.6667, 0.1787], ["N", 0.8333, 0.1667, 0.1787], ["Ga", 0.0, 0.5, 0.2202], ["Ga", 0.1667, 0.8333, 0.2202], ["Ga", 0.0, 0.0, 0.2202], ["Ga", 0.1667, 0.3333, 0.2202], ["Ga", 0.3333, 0.6667, 0.2202], ["Ga", 0.3333, 0.1667, 0.2202], ["Ga", 0.5, 0.5, 0.2202], ["Ga", 0.6667, 0.8333, 0.2202], ["Ga", 0.5, 0.0, 0.2202], ["Ga", 0.6667, 0.3333, 0.2202], ["Ga", 0.8333, 0.6667, 0.2202], ["Ga", 0.8333, 0.1667, 0.2202], ["N", 0.1667, 0.6667, 0.2338], ["N", 0.3333, 1.0, 0.2338], ["N", 0.1667, 0.1667, 0.2338], ["N", 0.3333, 0.5, 0.2338], ["N", 0.5, 0.8333, 0.2338], ["N", 0.5, 0.3333, 0.2338], ["N", 0.6667, 0.6667, 0.2338], ["N", 0.8333, 1.0, 0.2338], ["N", 0.6667, 0.1667, 0.2338], ["N", 0.8333, 0.5, 0.2338], ["N", 0.0, 0.8333, 0.2338], ["N", 1.0, 0.3333, 0.2338], ["H", 0.3333, 1.0, 0.2554], ["H", 0.1667, 0.1667, 0.2554], ["H", 0.3333, 0.5, 0.2554], ["H", 0.5, 0.8333, 0.2554], ["H", 0.6667, 0.6667, 0.2554], ["H", 0.6667, 0.1667, 0.2554], ["H", 0.8333, 0.5, 0.2554], ["H", 0.0, 0.8333, 0.2554], ["H", 1.0, 0.3333, 0.2554], ["O", 0.8877, 0.1676, 0.6938], ["O", 0.3779, 0.9096, 0.9043], ["Y", 0.5177, 0.1928, 0.661], ["O", 0.9427, 0.2856, 0.8992], ["Y", 0.2783, 0.9831, 0.9357], ["O", 0.7201, 0.5717, 0.7401], ["O", 0.0477, 0.8055, 0.9151], ["Ta", 0.0665, 0.9432, 0.7702], ["O", 0.6736, 0.3393, 0.6351], ["O", 0.7489, 0.605, 0.6812], ["Y", 0.5047, 0.3401, 0.9364], ["O", 0.4466, 0.307, 0.6903], ["O", 0.7808, 0.7166, 0.8875], ["O", 0.6043, 0.2533, 0.7862], ["Y", 0.9783, 0.6752, 0.8783], ["O", 0.5971, 0.5828, 0.8393], ["O", 0.4605, 0.9635, 0.7841], ["O", 0.3549, 0.5562, 0.7388], ["O", 0.4932, 0.7103, 0.9055], ["Ta", 0.638, 0.6361, 0.6545], ["Y", 0.5109, 0.4825, 0.7232], ["O", 0.3852, 0.1765, 0.9018], ["O", 0.1495, 0.7975, 0.9635], ["Y", 0.5388, 0.8982, 0.9354], ["Y", 0.4236, 0.7683, 0.7563], ["O", 0.5517, 0.7658, 0.7918], ["Y", 0.6072, 0.9397, 0.8201], ["O", 0.6837, 0.8479, 0.9591], ["O", 0.1545, 0.1257, 0.6829], ["Y", 0.8561, 0.0032, 0.6627], ["O", 0.2241, 0.3554, 0.906], ["O", 0.0159, 0.0045, 0.9586], ["O", 0.1012, 0.7784, 0.782], ["O", 0.6573, 0.1062, 0.9059], ["Y", 0.341, 0.8205, 0.6612], ["O", 0.8629, 0.1831, 0.9596], ["O", 0.8794, 0.5263, 0.9131], ["Y", 0.9942, 0.3416, 0.66], ["O", 0.113, 0.7323, 0.8368], ["O", 0.8355, 0.094, 0.8243], ["Y", 0.3175, 0.3612, 0.6623], ["O", 0.3312, 0.6644, 0.6353], ["O", 0.5033, 0.4889, 0.6316], ["O", 0.8909, 0.0128, 0.9062], ["Y", 0.0443, 0.1961, 0.9334], ["O", 0.0364, 0.1114, 0.7645], ["Ta", 0.5978, 0.6541, 0.8754], ["O", 0.1789, 0.3645, 0.9624], ["O", 0.2533, 0.6389, 0.7931], ["Y", 0.0477, 0.1476, 0.8166], ["O", 0.8444, 0.155, 0.6348], ["Y", 0.2777, 0.9521, 0.8149], ["Y", 0.8025, 0.2933, 0.8103], ["Y", 0.7423, 0.6135, 0.7841], ["O", 0.6691, 0.3371, 0.9595], ["O", 0.3143, 0.0005, 0.6798], ["O", 0.0967, 0.9235, 0.7312], ["Y", 0.8437, 0.8438, 0.9325], ["O", 0.1609, 0.8244, 0.635], ["O", 0.1378, 0.6161, 0.8862], ["Ta", 0.1554, 0.9915, 0.6587], ["O", 0.9894, 0.4977, 0.9616], ["O", 0.4984, 0.4997, 0.9609], ["O", 0.8755, 0.5229, 0.7981], ["Y", 0.3563, 0.7489, 0.8747], ["O", 0.0754, 0.9691, 0.812], ["O", 0.1502, 0.3256, 0.6336], ["O", 0.4162, 0.9174, 0.8435], ["O", 0.4641, 0.006, 0.961], ["Y", 0.1902, 0.352, 0.7576], ["O", 0.8496, 0.6713, 0.962], ["Y", 0.3283, 0.2979, 0.8723], ["O", 0.3637, 0.7026, 0.9598], ["Y", 0.939, 0.627, 0.6554], ["O", 0.3234, 0.1611, 0.6352], ["O", 0.5237, 0.4915, 0.7837], ["O", 0.6798, 0.1789, 0.8467], ["O", 0.0158, 0.9941, 0.6329], ["O", 0.3456, 0.5479, 0.8572], ["Ta", 0.9868, 0.65, 0.944], ["O", 0.7973, 0.8867, 0.7036], ["Ta", 0.0777, 0.6173, 0.8051], ["O", 0.0253, 0.439, 0.826], ["Ta", 0.1732, 0.5509, 0.7122], ["O", 0.3425, 0.2967, 0.7448], ["O", 0.4933, 0.0017, 0.637], ["Y", 0.8772, 0.7581, 0.7169], ["O", 0.0312, 0.5425, 0.6884], ["Y", 0.4146, 0.2721, 0.7914], ["O", 0.3077, 0.7437, 0.7098], ["O", 0.6163, 0.8362, 0.8591], ["Ta", 0.5897, 0.1113, 0.7591], ["Y", 0.3502, 0.5289, 0.9365], ["O", 0.6752, 0.814, 0.6384], ["O", 0.079, 0.4683, 0.7455], ["Y", 0.4955, 0.0979, 0.874], ["Y", 0.1131, 0.4164, 0.871], ["O", 0.6059, 0.9603, 0.7394], ["O", 0.5134, 0.4759, 0.8963], ["O", 0.2463, 0.34, 0.801], ["O", 0.3724, 0.1667, 0.8367], ["Y", 0.4136, 0.5658, 0.8122], ["O", 0.278, 0.0619, 0.7728], ["O", 0.7848, 0.183, 0.7675], ["O", 0.5199, 0.1528, 0.7273], ["O", 0.495, 0.5819, 0.6819], ["Y", 0.8077, 0.0919, 0.8755], ["Y", 0.3039, 0.1138, 0.7201], ["O", 0.9868, 0.4921, 0.6312], ["O", 0.3338, 0.1741, 0.9602], ["O", 0.0155, 0.8311, 0.6778], ["O", 0.8696, 0.8239, 0.765], ["Y", 0.8085, 0.3004, 0.9318], ["Y", 0.835, 0.054, 0.7332], ["O", 0.1867, 0.4131, 0.6914], ["O", 0.798, 0.6582, 0.629], ["O", 0.1104, 0.2206, 0.8577]]}, "structure_after_r2scan": {"lattice_angstrom": [[9.567, 5.524, 0.0], [-9.567, 5.524, 0.0], [0.0, 0.0, 47.181]], "sites_fractional": [["Ga", 0.9992, 0.4974, 0.5931], ["Ga", 0.1677, 0.8295, 0.5947], ["Ga", 0.0026, 0.9986, 0.5937], ["Ga", 0.1628, 0.3305, 0.5948], ["Ga", 0.3319, 0.6625, 0.5966], ["Ga", 0.3334, 0.1652, 0.5949], ["Ga", 0.4982, 0.4951, 0.5915], ["Ga", 0.6659, 0.8308, 0.5957], ["Ga", 0.5023, 0.0003, 0.5973], ["Ga", 0.6712, 0.3352, 0.5966], ["Ga", 0.8293, 0.665, 0.5907], ["Ga", 0.8335, 0.165, 0.5963], ["N", 0.168, 0.6651, 0.5809], ["N", 0.3344, 0.9983, 0.5821], ["N", 0.168, 0.1661, 0.581], ["N", 0.331, 0.497, 0.5811], ["N", 0.5011, 0.8331, 0.5828], ["N", 0.501, 0.3289, 0.581], ["N", 0.6619, 0.6664, 0.5798], ["N", 0.8329, 0.9962, 0.5822], ["N", 0.6675, 0.1654, 0.5824], ["N", 0.8324, 0.4988, 0.58], ["N", 0.0019, 0.8317, 0.5807], ["N", 0.9975, 0.3294, 0.5806], ["Ga", 0.1672, 0.6667, 0.5398], ["Ga", 0.3341, 0.9999, 0.5403], ["Ga", 0.1674, 0.1673, 0.5397], ["Ga", 0.3322, 0.5, 0.5398], ["Ga", 0.5001, 0.8336, 0.5407], ["Ga", 0.5005, 0.3319, 0.5397], ["Ga", 0.6657, 0.6675, 0.5388], ["Ga", 0.8328, 0.9997, 0.5402], ["Ga", 0.6667, 0.1664, 0.5407], ["Ga", 0.8328, 0.4987, 0.5392], ["Ga", 0.0013, 0.8337, 0.5393], ["Ga", 0.9994, 0.3323, 0.5397], ["N", 0.0, 0.5, 0.5261], ["N", 0.1667, 0.8333, 0.5261], ["N", 0.0, 0.0, 0.5261], ["N", 0.1667, 0.3333, 0.5261], ["N", 0.3333, 0.6667, 0.5261], ["N", 0.3333, 0.1667, 0.5261], ["N", 0.5, 0.5, 0.5261], ["N", 0.6667, 0.8333, 0.5261], ["N", 0.5, 0.0, 0.5261], ["N", 0.6667, 0.3333, 0.5261], ["N", 0.8333, 0.6667, 0.5261], ["N", 0.8333, 0.1667, 0.5261], ["Ga", 0.0, 0.5, 0.4846], ["Ga", 0.1667, 0.8333, 0.4846], ["Ga", 0.0, 0.0, 0.4846], ["Ga", 0.1667, 0.3333, 0.4846], ["Ga", 0.3333, 0.6667, 0.4846], ["Ga", 0.3333, 0.1667, 0.4846], ["Ga", 0.5, 0.5, 0.4846], ["Ga", 0.6667, 0.8333, 0.4846], ["Ga", 0.5, 0.0, 0.4846], ["Ga", 0.6667, 0.3333, 0.4846], ["Ga", 0.8333, 0.6667, 0.4846], ["Ga", 0.8333, 0.1667, 0.4846], ["N", 0.1667, 0.6667, 0.471], ["N", 0.3333, 1.0, 0.471], ["N", 0.1667, 0.1667, 0.471], ["N", 0.3333, 0.5, 0.471], ["N", 0.5, 0.8333, 0.471], ["N", 0.5, 0.3333, 0.471], ["N", 0.6667, 0.6667, 0.471], ["N", 0.8333, 1.0, 0.471], ["N", 0.6667, 0.1667, 0.471], ["N", 0.8333, 0.5, 0.471], ["N", 0.0, 0.8333, 0.471], ["N", 1.0, 0.3333, 0.471], ["Ga", 0.1667, 0.6667, 0.4295], ["Ga", 0.3333, 1.0, 0.4295], ["Ga", 0.1667, 0.1667, 0.4295], ["Ga", 0.3333, 0.5, 0.4295], ["Ga", 0.5, 0.8333, 0.4295], ["Ga", 0.5, 0.3333, 0.4295], ["Ga", 0.6667, 0.6667, 0.4295], ["Ga", 0.8333, 1.0, 0.4295], ["Ga", 0.6667, 0.1667, 0.4295], ["Ga", 0.8333, 0.5, 0.4295], ["Ga", 0.0, 0.8333, 0.4295], ["Ga", 1.0, 0.3333, 0.4295], ["N", 0.0, 0.5, 0.416], ["N", 0.1667, 0.8333, 0.416], ["N", 0.0, 0.0, 0.416], ["N", 0.1667, 0.3333, 0.416], ["N", 0.3333, 0.6667, 0.416], ["N", 0.3333, 0.1667, 0.416], ["N", 0.5, 0.5, 0.416], ["N", 0.6667, 0.8333, 0.416], ["N", 0.5, 0.0, 0.416], ["N", 0.6667, 0.3333, 0.416], ["N", 0.8333, 0.6667, 0.416], ["N", 0.8333, 0.1667, 0.416], ["Ga", 0.0, 0.5, 0.3745], ["Ga", 0.1667, 0.8333, 0.3745], ["Ga", 0.0, 0.0, 0.3745], ["Ga", 0.1667, 0.3333, 0.3745], ["Ga", 0.3333, 0.6667, 0.3745], ["Ga", 0.3333, 0.1667, 0.3745], ["Ga", 0.5, 0.5, 0.3745], ["Ga", 0.6667, 0.8333, 0.3745], ["Ga", 0.5, 0.0, 0.3745], ["Ga", 0.6667, 0.3333, 0.3745], ["Ga", 0.8333, 0.6667, 0.3745], ["Ga", 0.8333, 0.1667, 0.3745], ["N", 0.1667, 0.6667, 0.3609], ["N", 0.3333, 1.0, 0.3609], ["N", 0.1667, 0.1667, 0.3609], ["N", 0.3333, 0.5, 0.3609], ["N", 0.5, 0.8333, 0.3609], ["N", 0.5, 0.3333, 0.3609], ["N", 0.6667, 0.6667, 0.3609], ["N", 0.8333, 1.0, 0.3609], ["N", 0.6667, 0.1667, 0.3609], ["N", 0.8333, 0.5, 0.3609], ["N", 0.0, 0.8333, 0.3609], ["N", 1.0, 0.3333, 0.3609], ["H", 0.3333, 1.0, 0.3393], ["H", 0.1667, 0.1667, 0.3393], ["H", 0.3333, 0.5, 0.3393], ["H", 0.5, 0.8333, 0.3393], ["H", 0.6667, 0.6667, 0.3393], ["H", 0.6667, 0.1667, 0.3393], ["H", 0.8333, 0.5, 0.3393], ["H", 0.0, 0.8333, 0.3393], ["H", 1.0, 0.3333, 0.3393], ["Ga", 0.002, 0.4991, 0.0016], ["Ga", 0.166, 0.8313, 0.0024], ["Ga", 0.0033, 0.004, 0.9981], ["Ga", 0.1705, 0.3413, 0.0005], ["Ga", 0.3392, 0.6757, 0.9981], ["Ga", 0.3307, 0.1692, 0.9998], ["Ga", 0.4994, 0.5031, 0.0009], ["Ga", 0.6694, 0.8384, 0.9984], ["Ga", 0.4959, 0.0052, 0.9993], ["Ga", 0.6672, 0.3349, 0.9998], ["Ga", 0.833, 0.6685, 0.0027], ["Ga", 0.8369, 0.1687, 0.9989], ["N", 0.1693, 0.6661, 0.0139], ["N", 0.3296, 0.0019, 0.014], ["N", 0.1661, 0.1705, 0.0133], ["N", 0.3364, 0.5086, 0.014], ["N", 0.5044, 0.8414, 0.0129], ["N", 0.5004, 0.3348, 0.0135], ["N", 0.6676, 0.6709, 0.0134], ["N", 0.8366, 0.0025, 0.0128], ["N", 0.6682, 0.1684, 0.0126], ["N", 0.8343, 0.5016, 0.0139], ["N", 0.0006, 0.8367, 0.0137], ["N", 0.0002, 0.3342, 0.0142], ["Ga", 0.1679, 0.6661, 0.0552], ["Ga", 0.3335, 0.0008, 0.0552], ["Ga", 0.1663, 0.1669, 0.0546], ["Ga", 0.3334, 0.5015, 0.0549], ["Ga", 0.5007, 0.8343, 0.0543], ["Ga", 0.4999, 0.3333, 0.0548], ["Ga", 0.6662, 0.6676, 0.055], ["Ga", 0.8339, 0.0003, 0.0542], ["Ga", 0.6671, 0.1665, 0.0543], ["Ga", 0.8331, 0.4995, 0.0553], ["Ga", 0.0003, 0.8349, 0.0552], ["Ga", 0.9998, 0.3328, 0.0552], ["N", 0.0, 0.5, 0.0686], ["N", 0.1667, 0.8333, 0.0686], ["N", 0.0, 0.0, 0.0686], ["N", 0.1667, 0.3333, 0.0686], ["N", 0.3333, 0.6667, 0.0686], ["N", 0.3333, 0.1667, 0.0686], ["N", 0.5, 0.5, 0.0686], ["N", 0.6667, 0.8333, 0.0686], ["N", 0.5, 0.0, 0.0686], ["N", 0.6667, 0.3333, 0.0686], ["N", 0.8333, 0.6667, 0.0686], ["N", 0.8333, 0.1667, 0.0686], ["Ga", 0.0, 0.5, 0.1101], ["Ga", 0.1667, 0.8333, 0.1101], ["Ga", 0.0, 0.0, 0.1101], ["Ga", 0.1667, 0.3333, 0.1101], ["Ga", 0.3333, 0.6667, 0.1101], ["Ga", 0.3333, 0.1667, 0.1101], ["Ga", 0.5, 0.5, 0.1101], ["Ga", 0.6667, 0.8333, 0.1101], ["Ga", 0.5, 0.0, 0.1101], ["Ga", 0.6667, 0.3333, 0.1101], ["Ga", 0.8333, 0.6667, 0.1101], ["Ga", 0.8333, 0.1667, 0.1101], ["N", 0.1667, 0.6667, 0.1237], ["N", 0.3333, 1.0, 0.1237], ["N", 0.1667, 0.1667, 0.1237], ["N", 0.3333, 0.5, 0.1237], ["N", 0.5, 0.8333, 0.1237], ["N", 0.5, 0.3333, 0.1237], ["N", 0.6667, 0.6667, 0.1237], ["N", 0.8333, 1.0, 0.1237], ["N", 0.6667, 0.1667, 0.1237], ["N", 0.8333, 0.5, 0.1237], ["N", 0.0, 0.8333, 0.1237], ["N", 1.0, 0.3333, 0.1237], ["Ga", 0.1667, 0.6667, 0.1651], ["Ga", 0.3333, 1.0, 0.1651], ["Ga", 0.1667, 0.1667, 0.1651], ["Ga", 0.3333, 0.5, 0.1651], ["Ga", 0.5, 0.8333, 0.1651], ["Ga", 0.5, 0.3333, 0.1651], ["Ga", 0.6667, 0.6667, 0.1651], ["Ga", 0.8333, 1.0, 0.1651], ["Ga", 0.6667, 0.1667, 0.1651], ["Ga", 0.8333, 0.5, 0.1651], ["Ga", 0.0, 0.8333, 0.1651], ["Ga", 1.0, 0.3333, 0.1651], ["N", 0.0, 0.5, 0.1787], ["N", 0.1667, 0.8333, 0.1787], ["N", 0.0, 0.0, 0.1787], ["N", 0.1667, 0.3333, 0.1787], ["N", 0.3333, 0.6667, 0.1787], ["N", 0.3333, 0.1667, 0.1787], ["N", 0.5, 0.5, 0.1787], ["N", 0.6667, 0.8333, 0.1787], ["N", 0.5, 0.0, 0.1787], ["N", 0.6667, 0.3333, 0.1787], ["N", 0.8333, 0.6667, 0.1787], ["N", 0.8333, 0.1667, 0.1787], ["Ga", 0.0, 0.5, 0.2202], ["Ga", 0.1667, 0.8333, 0.2202], ["Ga", 0.0, 0.0, 0.2202], ["Ga", 0.1667, 0.3333, 0.2202], ["Ga", 0.3333, 0.6667, 0.2202], ["Ga", 0.3333, 0.1667, 0.2202], ["Ga", 0.5, 0.5, 0.2202], ["Ga", 0.6667, 0.8333, 0.2202], ["Ga", 0.5, 0.0, 0.2202], ["Ga", 0.6667, 0.3333, 0.2202], ["Ga", 0.8333, 0.6667, 0.2202], ["Ga", 0.8333, 0.1667, 0.2202], ["N", 0.1667, 0.6667, 0.2338], ["N", 0.3333, 1.0, 0.2338], ["N", 0.1667, 0.1667, 0.2338], ["N", 0.3333, 0.5, 0.2338], ["N", 0.5, 0.8333, 0.2338], ["N", 0.5, 0.3333, 0.2338], ["N", 0.6667, 0.6667, 0.2338], ["N", 0.8333, 1.0, 0.2338], ["N", 0.6667, 0.1667, 0.2338], ["N", 0.8333, 0.5, 0.2338], ["N", 0.0, 0.8333, 0.2338], ["N", 1.0, 0.3333, 0.2338], ["H", 0.3333, 1.0, 0.2554], ["H", 0.1667, 0.1667, 0.2554], ["H", 0.3333, 0.5, 0.2554], ["H", 0.5, 0.8333, 0.2554], ["H", 0.6667, 0.6667, 0.2554], ["H", 0.6667, 0.1667, 0.2554], ["H", 0.8333, 0.5, 0.2554], ["H", 0.0, 0.8333, 0.2554], ["H", 1.0, 0.3333, 0.2554], ["O", 0.8932, 0.1675, 0.6941], ["O", 0.3786, 0.9141, 0.9035], ["Y", 0.5212, 0.1918, 0.6614], ["O", 0.9417, 0.29, 0.9007], ["Y", 0.278, 0.9839, 0.9348], ["O", 0.7263, 0.5744, 0.7392], ["O", 0.0435, 0.808, 0.9145], ["Ta", 0.0713, 0.9487, 0.7701], ["O", 0.6728, 0.339, 0.6351], ["O", 0.7491, 0.6058, 0.6813], ["Y", 0.4982, 0.3374, 0.9382], ["O", 0.4501, 0.3081, 0.6901], ["O", 0.7687, 0.708, 0.886], ["O", 0.6064, 0.2495, 0.7862], ["Y", 0.9752, 0.6755, 0.8782], ["O", 0.5334, 0.5014, 0.8484], ["O", 0.4636, 0.9629, 0.7835], ["O", 0.3638, 0.559, 0.738], ["O", 0.4965, 0.7217, 0.9043], ["Ta", 0.6407, 0.638, 0.6539], ["Y", 0.5206, 0.4875, 0.7209], ["O", 0.3899, 0.184, 0.9017], ["O", 0.148, 0.8007, 0.963], ["Y", 0.541, 0.9022, 0.935], ["Y", 0.427, 0.7679, 0.7558], ["O", 0.5549, 0.7656, 0.7902], ["Y", 0.6076, 0.9358, 0.8185], ["O", 0.6816, 0.8472, 0.9591], ["O", 0.1601, 0.1281, 0.6831], ["Y", 0.8597, 0.0048, 0.6626], ["O", 0.2158, 0.3535, 0.9061], ["O", 0.008, 0.0036, 0.9585], ["O", 0.0934, 0.7784, 0.7822], ["O", 0.657, 0.1082, 0.9056], ["Y", 0.3435, 0.8208, 0.661], ["O", 0.8571, 0.1834, 0.9599], ["O", 0.8737, 0.5275, 0.9128], ["Y", 0.9973, 0.3426, 0.6601], ["O", 0.1173, 0.7356, 0.8373], ["O", 0.8343, 0.0914, 0.8251], ["Y", 0.3202, 0.3616, 0.6619], ["O", 0.3328, 0.6666, 0.6348], ["O", 0.5056, 0.49, 0.6313], ["O", 0.8795, 0.0115, 0.906], ["Y", 0.0393, 0.1963, 0.9337], ["O", 0.0458, 0.1196, 0.7642], ["Ta", 0.5798, 0.6377, 0.8773], ["O", 0.1784, 0.3635, 0.9624], ["O", 0.2578, 0.6469, 0.794], ["Y", 0.0508, 0.1533, 0.8165], ["O", 0.8465, 0.1566, 0.635], ["Y", 0.2815, 0.9553, 0.8146], ["Y", 0.8039, 0.2944, 0.8101], ["Y", 0.7611, 0.6215, 0.7819], ["O", 0.6667, 0.3379, 0.9605], ["O", 0.3177, 0.0019, 0.6801], ["O", 0.1042, 0.9286, 0.7312], ["Y", 0.8393, 0.8432, 0.9319], ["O", 0.1641, 0.8272, 0.635], ["O", 0.1341, 0.6196, 0.8876], ["Ta", 0.1607, 0.9947, 0.6586], ["O", 0.9875, 0.5003, 0.9616], ["O", 0.4924, 0.4982, 0.9622], ["O", 0.8786, 0.5215, 0.7979], ["Y", 0.3514, 0.7508, 0.8737], ["O", 0.0767, 0.9739, 0.8118], ["O", 0.1529, 0.3269, 0.6336], ["O", 0.4251, 0.924, 0.843], ["O", 0.4642, 0.0075, 0.9608], ["Y", 0.2032, 0.3577, 0.7577], ["O", 0.8497, 0.6733, 0.9618], ["Y", 0.333, 0.3099, 0.8722], ["O", 0.365, 0.7034, 0.9595], ["Y", 0.9419, 0.6286, 0.6557], ["O", 0.3258, 0.1609, 0.6352], ["O", 0.5482, 0.5039, 0.7904], ["O", 0.6885, 0.1923, 0.8478], ["O", 0.0199, 0.9967, 0.633], ["O", 0.3292, 0.5449, 0.859], ["Ta", 0.9859, 0.652, 0.9434], ["O", 0.7983, 0.8864, 0.7029], ["Ta", 0.0809, 0.6195, 0.8056], ["O", 0.0257, 0.4426, 0.8267], ["Ta", 0.1776, 0.5518, 0.7121], ["O", 0.3625, 0.3085, 0.7461], ["O", 0.4949, 0.0022, 0.6369], ["Y", 0.8842, 0.7637, 0.7162], ["O", 0.0335, 0.5428, 0.6888], ["Y", 0.4256, 0.2817, 0.7934], ["O", 0.3105, 0.7443, 0.7094], ["O", 0.5805, 0.7811, 0.8509], ["Ta", 0.5932, 0.1109, 0.7585], ["Y", 0.3493, 0.5282, 0.936], ["O", 0.6783, 0.8158, 0.6379], ["O", 0.0897, 0.4747, 0.7461], ["Y", 0.4969, 0.1047, 0.8734], ["Y", 0.1103, 0.4192, 0.8719], ["O", 0.61, 0.9598, 0.7392], ["O", 0.4951, 0.4812, 0.9037], ["O", 0.2561, 0.3492, 0.8013], ["O", 0.371, 0.1624, 0.8368], ["Y", 0.4247, 0.5742, 0.8152], ["O", 0.2822, 0.0672, 0.7733], ["O", 0.7872, 0.1793, 0.7678], ["O", 0.5264, 0.1539, 0.7264], ["O", 0.4953, 0.5829, 0.6809], ["Y", 0.8149, 0.1092, 0.8755], ["Y", 0.3115, 0.1201, 0.7204], ["O", 0.9885, 0.4931, 0.6315], ["O", 0.3266, 0.1687, 0.9607], ["O", 0.0185, 0.8336, 0.6776], ["O", 0.8727, 0.8356, 0.7631], ["Y", 0.8028, 0.3017, 0.9323], ["Y", 0.8396, 0.0528, 0.7334], ["O", 0.1903, 0.4135, 0.6914], ["O", 0.801, 0.6594, 0.6291], ["O", 0.1089, 0.2241, 0.8577]]}, "definitions": "The barrier for holes is the channel's valence edge less the insulator's, and that for electrons is the insulator's conduction edge less the channel's. By our own rule, the glass's valence edge passes over one filled level for every 20 anions, which in oxides usually puts it 0.2 to 0.7 eV under the highest, and with nitrogen can put it further. Its conduction edge passes over up to as many empty levels that are spread over fewer than ten atoms.", "run_times": ["r²SCAN and HSE06 on the channel's crystal (4 atoms): 11 s on 16 vCPUs (Intel Xeon).", "melt, quench and vibrations of the glass with PET-MAD, 6 runs (97 atoms): 1,615 to 3,636 s each on 4 vCPUs (AMD EPYC).", "r²SCAN relaxation of the glass in the DFT code, 6 runs (97 atoms): 122 to 611 s each on 16 vCPUs (AMD EPYC, Intel Xeon).", "levels of the glass in the DFT code, once with HSE06 and twice with dielectric-dependent PBE0, 6 runs (97 atoms): 213 to 469 s each on 16 vCPUs (AMD EPYC, Intel Xeon).", "melt and quench of the insulator on the channel with PET-MAD, 10 runs (285 atoms): 750 to 3,340 s each on 16 vCPUs (AMD EPYC, Intel Xeon).", "r²SCAN relaxation of the stack in the DFT code, 10 runs (375 atoms): 489 to 903 s each on 16 vCPUs (AMD EPYC, Intel Xeon)."]}